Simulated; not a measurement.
{"formula": "Ca2Pt4Ga3Sn", "space_group": "P-4m2", "property": "Bader charges", "method": {"name": "r²SCAN, with Bader's analysis of the density", "program": "our DFT code", "known_error": "In our tests on over 100 crystals, our DFT code's and VASP's mean charges of an element differed by 0.01 e in the median, and by about 0.3 e at most, in perchlorates, where our DFT code's match a calculation with all the electrons."}, "notes": ["Sites are numbered by element in the order of the structure's list, and are given only where an element's atoms differ by 0.05 e or more.", "A Bader charge is not an oxidation state: in a salt it's usually smaller, and in an alloy it also counts how the atoms share the space.", "Our own script averages the atoms' charges, and gives any maximum of the density on a bond between two like atoms of a non-metal or metalloid to those atoms.", "Electrons between the atoms, as in an electride, count as an atom's unless the density has a maximum there.", "The values leave out spin–orbit coupling."], "structure": {"cell": {"a": 4.203, "c": 10.956}, "sites": [["Ca", "2g", 0, 0.5, 0.2439], ["Pt", "1a", 0, 0, 0], ["Pt", "1b", 0.5, 0.5, 0], ["Pt", "2g", 0, 0.5, 0.6462], ["Ga", "1c", 0.5, 0.5, 0.5], ["Ga", "2g", 0, 0.5, 0.8707], ["Sn", "1d", 0, 0, 0.5]], "relaxed_in": "r²SCAN", "starting_structure": "a calculated one from the Alexandria database"}, "values": {"mean_charges_e": {"Ca": 1.47, "Pt": -1.23, "Ga": 0.47, "Sn": 0.59}, "charges_of_unlike_sites_e": {"Pt1": -0.92, "Pt2": -0.92, "Pt3": -1.55}, "mean_basin_volumes_Å3": {"Ca": 13.7, "Pt": 25.6, "Ga": 14.9, "Sn": 19.3}}, "ground_state": {"method": "r²SCAN", "program": "our DFT code", "energy_above_hull_meV_per_atom": 25, "magnetic_order": "none"}, "run_times": {"this_property": ["Our DFT code, r²SCAN single point with Bader charges (10 atoms, 432 k-points): 40 s on 4 vCPUs (AMD EPYC)."]}}